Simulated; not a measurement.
{"material": "amorphous Er₀.₆Si₀.₄O₁.₇ on Si", "family": "amorphous insulators on silicon, germanium and other cubic channels", "design": {"channel": "Si", "host": "Er", "guest": "Si", "share": 0.4, "nitrogen": 0}, "what": "one periodic stack of amorphous Er₀.₆Si₀.₄O₁.₇ and Si(001), with two interfaces", "formula": "Er26O89Si105", "method": "A stack is periodic, with two abrupt interfaces on Si(001), and has no native oxide, interlayer, hydrogen or fixed charge. The insulator has just enough extra anions to take the electrons of the faces' cut bonds. The insulator was melted and quenched between the faces by the learned potential PET-MAD, with every mass set to 25 u, under restraints that keep the channel whole, its back bonds free of anions, the anions apart and the film unpolarised. Then r²SCAN relaxed it for up to about eight steps at one k-point, with the channel's inner planes held, and lined up the two sides by the potentials at their atoms. The insulator's edges are medians over 6 cells of the glass alone, which PET-MAD quenched and r²SCAN relaxed. They are from PBE0 with 1/ε∞ of exact exchange, in one snapshot of PET-MAD's zero-point and 300 K vibrations. The channel's edges are HSE06's at r²SCAN's lattice, with the valence edge raised as spin–orbit coupling raises r²SCAN's. The code is our DFT code, but for the channel's lattice and spin–orbit shift and the glass's ε∞, which are VASP's.", "check_against_measurements": {"summary": "This method failed its check, against internal photoemission from one group on 12 channels and photoemission from seven groups on silicon. Between channels, a change in the insulator's conduction edge over the channel's valence edge was 0.68 eV off (root mean square), where 0.5 was allowed and predicting no change gives 0.70. A change of insulator was 0.69 eV off for electrons, against 0.64, and 0.87 for holes, against 0.92. Without silica, both were about twice as far off as predicting no change. Against internal photoemission, the conduction edges of insulators other than silica lay 0.5 eV too low on silicon, on average, and 0.5 eV too high on germanium. Barriers for holes were 0.7 eV too high on average, and Al₂O₃'s and HfO₂'s on silicon 0.9 to 2.3 eV too high. Nine of the alloy channels weren't compared, SiGe among them. The channel's gap, which the barrier for electrons subtracts, is unchecked, as are the density, the permittivity and the bonds.", "properties": {}}, "known_limit": "Where our DFT code holds a lanthanide's 4f shell in the core, it uses pslibrary's PAW files with an added f projector. That projector was set by agreement with VASP, so a repeat in VASP isn't wholly independent.", "caveats": ["The potential feels no long-range field, and it sets where the ions near the interface end up, and so the interface's dipole. Melting eight pairs again in r²SCAN moved their mean barriers by up to 0.7 eV, and the standard errors leave that out.", "A stack has a gap if r²SCAN gives it over 0.3 eV at its one k-point. The others are averaged in, and the mean is unsound if they are the majority.", "The learned potential treated Er as Y. DFT has Er with its 4f shell in the core, so the edges leave out any 4f levels.", "By our own rule, a cell is partly crystallised if its cations' strongest Bragg peak is over half a perfect crystal's. Glassy ones have 0.15 to 0.4 of it, and some lie between.", "The hybrid's gaps of these glasses can miss those of real films by about 2 eV either way. Silica's is 9.9 eV against a measured 8.9 (Afanas'ev and Stesmans, 2000)."], "this_stack": {"electron_barrier_ev": 1.92, "hole_barrier_ev": 3.813, "r2scan_gap_at_one_k_point_ev": 1.16}, "mean_of_all_stacks": {"electron_barrier_ev": 2.147, "hole_barrier_ev": 3.586, "percent_with_a_gap": 100.0}, "partly_crystallised": false, "strongest_bragg_peak_of_the_cations": 0.221, "mean_atom_of_the_channel_faces": {"bonds_to_insulator_anions": 2.0, "bonds_to_insulator_cations": 0.0, "bonds_along_the_face": 0.0, "share_with_under_four_bonds": 0.0}, "largest_force_left_ev_angstrom": 0.051, "quench_ps": 13.8, "structure_from_learned_potential": {"lattice_angstrom": [[10.88, 0.0, 0.0], [0.0, 10.88, 0.0], [0.0, 0.0, 31.312]], "sites_fractional": [["Si", 0.9676, 0.9827, 0.441], ["Si", 0.2597, 0.2735, 0.4389], ["Si", 0.9772, 0.4771, 0.4353], ["Si", 0.2799, 0.7574, 0.437], ["Si", 0.4832, 0.9693, 0.4331], ["Si", 0.7595, 0.2782, 0.4423], ["Si", 0.475, 0.4819, 0.4392], ["Si", 0.7695, 0.7682, 0.4307], ["Si", 0.1218, 0.3726, 0.3917], ["Si", 0.3719, 0.1252, 0.3963], ["Si", 0.1246, 0.8756, 0.3983], ["Si", 0.3803, 0.6231, 0.391], ["Si", 0.6191, 0.3751, 0.3951], ["Si", 0.8639, 0.1257, 0.3961], ["Si", 0.6277, 0.8756, 0.3881], ["Si", 0.8775, 0.6228, 0.3905], ["Si", 0.9962, 0.2446, 0.3495], ["Si", 0.2468, 0.0008, 0.3509], ["Si", 0.0047, 0.752, 0.3493], ["Si", 0.2482, 0.4999, 0.3483], ["Si", 0.4985, 0.2472, 0.3501], ["Si", 0.75, 0.0052, 0.3473], ["Si", 0.5024, 0.7476, 0.3468], ["Si", 0.7454, 0.4987, 0.349], ["Si", 0.125, 0.125, 0.304], ["Si", 0.375, 0.375, 0.304], ["Si", 0.125, 0.625, 0.304], ["Si", 0.375, 0.875, 0.304], ["Si", 0.625, 0.125, 0.304], ["Si", 0.875, 0.375, 0.304], ["Si", 0.625, 0.625, 0.304], ["Si", 0.875, 0.875, 0.304], ["Si", 0.0, 0.0, 0.2606], ["Si", 0.25, 0.25, 0.2606], ["Si", 0.0, 0.5, 0.2606], ["Si", 0.25, 0.75, 0.2606], ["Si", 0.5, 0.0, 0.2606], ["Si", 0.75, 0.25, 0.2606], ["Si", 0.5, 0.5, 0.2606], ["Si", 0.75, 0.75, 0.2606], ["Si", 0.125, 0.375, 0.2172], ["Si", 0.375, 0.125, 0.2172], ["Si", 0.125, 0.875, 0.2172], ["Si", 0.375, 0.625, 0.2172], ["Si", 0.625, 0.375, 0.2172], ["Si", 0.875, 0.125, 0.2172], ["Si", 0.625, 0.875, 0.2172], ["Si", 0.875, 0.625, 0.2172], ["Si", 0.0, 0.25, 0.1737], ["Si", 0.25, 0.0, 0.1737], ["Si", 0.0, 0.75, 0.1737], ["Si", 0.25, 0.5, 0.1737], ["Si", 0.5, 0.25, 0.1737], ["Si", 0.75, 0.0, 0.1737], ["Si", 0.5, 0.75, 0.1737], ["Si", 0.75, 0.5, 0.1737], ["Si", 0.125, 0.125, 0.1303], ["Si", 0.375, 0.375, 0.1303], ["Si", 0.125, 0.625, 0.1303], ["Si", 0.375, 0.875, 0.1303], ["Si", 0.625, 0.125, 0.1303], ["Si", 0.875, 0.375, 0.1303], ["Si", 0.625, 0.625, 0.1303], ["Si", 0.875, 0.875, 0.1303], ["Si", 0.0057, 0.9961, 0.0851], ["Si", 0.2562, 0.2459, 0.088], ["Si", 0.0003, 0.5008, 0.0887], ["Si", 0.2555, 0.7437, 0.0838], ["Si", 0.508, 0.9941, 0.086], ["Si", 0.7513, 0.2489, 0.0851], ["Si", 0.4993, 0.5008, 0.0884], ["Si", 0.745, 0.7572, 0.0877], ["Si", 0.1267, 0.3741, 0.0479], ["Si", 0.3887, 0.1227, 0.0447], ["Si", 0.1323, 0.8667, 0.039], ["Si", 0.3867, 0.6172, 0.0393], ["Si", 0.6233, 0.3821, 0.045], ["Si", 0.8817, 0.1255, 0.0414], ["Si", 0.6301, 0.877, 0.038], ["Si", 0.8743, 0.6308, 0.0495], ["Si", 0.0344, 0.2312, 0.0024], ["Si", 0.249, 0.0176, 0.0014], ["Si", 0.9754, 0.7579, 0.0006], ["Si", 0.2676, 0.4653, 0.0021], ["Si", 0.4858, 0.2741, 0.0015], ["Si", 0.7852, 0.9832, 0.9964], ["Si", 0.5348, 0.723, 0.9942], ["Si", 0.7431, 0.5206, 0.0058], ["O", 0.3602, 0.3706, 0.5504], ["O", 0.762, 0.0463, 0.9508], ["Er", 0.3548, 0.6095, 0.9158], ["O", 0.0311, 0.5918, 0.6968], ["Er", 0.0413, 0.9705, 0.6323], ["Er", 0.1242, 0.2396, 0.798], ["O", 0.6249, 0.5693, 0.8466], ["O", 0.7574, 0.8659, 0.894], ["O", 0.3032, 0.4098, 0.7307], ["O", 0.1149, 0.3891, 0.5806], ["Er", 0.178, 0.0716, 0.5269], ["Er", 0.2104, 0.9762, 0.7319], ["O", 0.694, 0.7066, 0.4682], ["Er", 0.7193, 0.2174, 0.8191], ["Si", 0.3937, 0.6377, 0.6197], ["O", 0.8596, 0.0154, 0.5966], ["Er", 0.1851, 0.7279, 0.8329], ["Si", 0.9337, 0.0408, 0.7519], ["O", 0.541, 0.3059, 0.6072], ["Er", 0.4322, 0.2054, 0.7511], ["O", 0.0521, 0.3346, 0.736], ["Si", 0.3293, 0.9235, 0.6282], ["Si", 0.5128, 0.9978, 0.5249], ["O", 0.8215, 0.6824, 0.7913], ["Si", 0.4186, 0.8723, 0.7816], ["Si", 0.7328, 0.4767, 0.8606], ["O", 0.9404, 0.3046, 0.6337], ["O", 0.9892, 0.7839, 0.6132], ["O", 0.6828, 0.1547, 0.6597], ["Er", 0.2977, 0.7856, 0.5425], ["Er", 0.2089, 0.4626, 0.5184], ["O", 0.988, 0.8077, 0.8377], ["O", 0.6269, 0.0561, 0.5536], ["O", 0.502, 0.4846, 0.9289], ["O", 0.638, 0.386, 0.6775], ["O", 0.872, 0.3771, 0.4492], ["O", 0.2417, 0.6953, 0.7227], ["Si", 0.6605, 0.4157, 0.7302], ["Er", 0.3197, 0.3215, 0.6158], ["O", 0.2104, 0.5131, 0.9566], ["O", 0.9219, 0.2615, 0.5506], ["O", 0.555, 0.257, 0.9553], ["Er", 0.3996, 0.5864, 0.7151], ["O", 0.2976, 0.5293, 0.6345], ["Er", 0.081, 0.5567, 0.6223], ["O", 0.5928, 0.5408, 0.744], ["O", 0.4457, 0.2359, 0.6782], ["O", 0.5227, 0.1635, 0.8216], ["O", 0.0423, 0.2849, 0.9536], ["O", 0.063, 0.0516, 0.7781], ["O", 0.1483, 0.3343, 0.877], ["O", 0.5036, 0.8507, 0.5356], ["O", 0.6517, 0.6288, 0.9859], ["O", 0.3797, 0.8675, 0.4505], ["O", 0.4306, 0.6389, 0.5703], ["Si", 0.8615, 0.7242, 0.5964], ["Si", 0.4001, 0.1962, 0.8476], ["Er", 0.6833, 0.5414, 0.6276], ["O", 0.3811, 0.0634, 0.5287], ["O", 0.4214, 0.2914, 0.8884], ["O", 0.6537, 0.5052, 0.5638], ["Si", 0.9265, 0.7872, 0.7911], ["O", 0.0414, 0.7097, 0.7677], ["Er", 0.8647, 0.2422, 0.6911], ["O", 0.0967, 0.4455, 0.807], ["O", 0.8821, 0.8563, 0.4533], ["O", 0.8767, 0.906, 0.7655], ["O", 0.877, 0.5804, 0.6138], ["O", 0.3486, 0.3386, 0.9861], ["O", 0.2365, 0.9397, 0.5871], ["Er", 0.8928, 0.7348, 0.8954], ["O", 0.7249, 0.7633, 0.6155], ["O", 0.4162, 0.0002, 0.7534], ["Si", 0.5749, 0.2572, 0.6546], ["O", 0.3242, 0.7683, 0.6307], ["O", 0.0685, 0.5745, 0.8769], ["O", 0.0693, 0.8477, 0.6993], ["O", 0.2806, 0.777, 0.8873], ["O", 0.3568, 0.3884, 0.4524], ["Er", 0.0205, 0.7233, 0.5081], ["O", 0.3167, 0.2575, 0.81], ["Si", 0.1911, 0.3231, 0.7128], ["O", 0.2705, 0.861, 0.7911], ["Si", 0.5412, 0.3515, 0.9144], ["O", 0.1461, 0.6318, 0.5571], ["O", 0.4676, 0.7533, 0.7535], ["O", 0.175, 0.3279, 0.6628], ["Si", 0.0979, 0.712, 0.716], ["O", 0.0378, 0.5332, 0.4787], ["O", 0.5736, 0.0278, 0.9016], ["Er", 0.5547, 0.3553, 0.5352], ["O", 0.3022, 0.0173, 0.9528], ["O", 0.8458, 0.7276, 0.5447], ["O", 0.7043, 0.2442, 0.4895], ["O", 0.9936, 0.6836, 0.9557], ["O", 0.7879, 0.0977, 0.8665], ["O", 0.1954, 0.2453, 0.4847], ["Er", 0.4139, 0.9248, 0.8993], ["O", 0.6148, 0.2972, 0.7559], ["Er", 0.2364, 0.2147, 0.9277], ["Si", 0.0155, 0.2747, 0.5898], ["O", 0.2288, 0.1866, 0.7341], ["O", 0.4698, 0.9646, 0.6262], ["O", 0.5267, 0.515, 0.4868], ["O", 0.1043, 0.1501, 0.5913], ["O", 0.8351, 0.4483, 0.9752], ["O", 0.5068, 0.6175, 0.6535], ["O", 0.9591, 0.0621, 0.7003], ["O", 0.1451, 0.128, 0.9935], ["O", 0.561, 0.0131, 0.4751], ["Er", 0.9941, 0.4766, 0.9361], ["O", 0.2467, 0.9884, 0.6648], ["O", 0.8071, 0.4108, 0.8209], ["O", 0.6618, 0.3519, 0.8823], ["O", 0.8436, 0.1534, 0.7645], ["O", 0.3119, 0.0962, 0.8717], ["O", 0.8087, 0.4197, 0.727], ["Er", 0.616, 0.6744, 0.5279], ["O", 0.4666, 0.7626, 0.9501], ["O", 0.2541, 0.6769, 0.4804], ["O", 0.8272, 0.5438, 0.8931], ["O", 0.2849, 0.5418, 0.8511], ["O", 0.1391, 0.8791, 0.5129], ["O", 0.9803, 0.0538, 0.4869], ["Er", 0.9496, 0.506, 0.7642], ["Si", 0.1545, 0.469, 0.8541], ["Er", 0.826, 0.1062, 0.5319], ["O", 0.5008, 0.8571, 0.8246], ["Er", 0.6689, 0.9735, 0.617], ["O", 0.8833, 0.8708, 0.9868], ["Si", 0.7197, 0.0101, 0.9009], ["Er", 0.6184, 0.6951, 0.797]]}, "structure_after_r2scan": {"lattice_angstrom": [[10.88, 0.0, 0.0], [0.0, 10.88, 0.0], [0.0, 0.0, 31.312]], "sites_fractional": [["Si", 0.9675, 0.9808, 0.4402], ["Si", 0.2597, 0.2728, 0.4378], ["Si", 0.9775, 0.475, 0.4339], ["Si", 0.2783, 0.7577, 0.4351], ["Si", 0.484, 0.9674, 0.4308], ["Si", 0.7587, 0.2777, 0.4413], ["Si", 0.4746, 0.4807, 0.4372], ["Si", 0.7684, 0.7676, 0.4299], ["Si", 0.1216, 0.3708, 0.3909], ["Si", 0.3729, 0.1251, 0.3957], ["Si", 0.1235, 0.8758, 0.3976], ["Si", 0.3794, 0.6228, 0.3901], ["Si", 0.6187, 0.3737, 0.3942], ["Si", 0.8631, 0.1249, 0.3962], ["Si", 0.6287, 0.8745, 0.3866], ["Si", 0.8768, 0.6219, 0.3904], ["Si", 0.9951, 0.2436, 0.349], ["Si", 0.2473, 0.0002, 0.3503], ["Si", 0.0034, 0.7514, 0.349], ["Si", 0.2477, 0.4987, 0.3478], ["Si", 0.4983, 0.2467, 0.3492], ["Si", 0.7505, 0.0054, 0.3466], ["Si", 0.5017, 0.7469, 0.346], ["Si", 0.7456, 0.4983, 0.3485], ["Si", 0.125, 0.125, 0.304], ["Si", 0.375, 0.375, 0.304], ["Si", 0.125, 0.625, 0.304], ["Si", 0.375, 0.875, 0.304], ["Si", 0.625, 0.125, 0.304], ["Si", 0.875, 0.375, 0.304], ["Si", 0.625, 0.625, 0.304], ["Si", 0.875, 0.875, 0.304], ["Si", 0.0, 0.0, 0.2606], ["Si", 0.25, 0.25, 0.2606], ["Si", 0.0, 0.5, 0.2606], ["Si", 0.25, 0.75, 0.2606], ["Si", 0.5, 0.0, 0.2606], ["Si", 0.75, 0.25, 0.2606], ["Si", 0.5, 0.5, 0.2606], ["Si", 0.75, 0.75, 0.2606], ["Si", 0.125, 0.375, 0.2172], ["Si", 0.375, 0.125, 0.2172], ["Si", 0.125, 0.875, 0.2172], ["Si", 0.375, 0.625, 0.2172], ["Si", 0.625, 0.375, 0.2172], ["Si", 0.875, 0.125, 0.2172], ["Si", 0.625, 0.875, 0.2172], ["Si", 0.875, 0.625, 0.2172], ["Si", 0.0, 0.25, 0.1737], ["Si", 0.25, 0.0, 0.1737], ["Si", 0.0, 0.75, 0.1737], ["Si", 0.25, 0.5, 0.1737], ["Si", 0.5, 0.25, 0.1737], ["Si", 0.75, 0.0, 0.1737], ["Si", 0.5, 0.75, 0.1737], ["Si", 0.75, 0.5, 0.1737], ["Si", 0.125, 0.125, 0.1303], ["Si", 0.375, 0.375, 0.1303], ["Si", 0.125, 0.625, 0.1303], ["Si", 0.375, 0.875, 0.1303], ["Si", 0.625, 0.125, 0.1303], ["Si", 0.875, 0.375, 0.1303], ["Si", 0.625, 0.625, 0.1303], ["Si", 0.875, 0.875, 0.1303], ["Si", 0.0022, 0.998, 0.0842], ["Si", 0.2537, 0.2498, 0.0877], ["Si", 0.9966, 0.5043, 0.0881], ["Si", 0.2524, 0.746, 0.0835], ["Si", 0.5056, 0.9967, 0.0852], ["Si", 0.7482, 0.2504, 0.0844], ["Si", 0.499, 0.5004, 0.0876], ["Si", 0.7436, 0.7583, 0.0868], ["Si", 0.1223, 0.3774, 0.0473], ["Si", 0.3857, 0.1284, 0.0438], ["Si", 0.1267, 0.8672, 0.0375], ["Si", 0.3815, 0.6171, 0.0395], ["Si", 0.621, 0.3827, 0.0422], ["Si", 0.875, 0.1262, 0.0396], ["Si", 0.6247, 0.8767, 0.0363], ["Si", 0.8704, 0.6316, 0.0471], ["Si", 0.0284, 0.236, 0.0018], ["Si", 0.2414, 0.0246, 0.0028], ["Si", 0.9688, 0.7596, 0.9973], ["Si", 0.2605, 0.4707, 0.0007], ["Si", 0.478, 0.2801, 0.9978], ["Si", 0.778, 0.9835, 0.9937], ["Si", 0.5249, 0.7206, 0.9935], ["Si", 0.7382, 0.5242, 0.0025], ["O", 0.3603, 0.3714, 0.5468], ["O", 0.7505, 0.0446, 0.9477], ["Er", 0.3387, 0.6153, 0.913], ["O", 0.0146, 0.5929, 0.6918], ["Er", 0.0369, 0.9721, 0.6291], ["Er", 0.1119, 0.2384, 0.7882], ["O", 0.6267, 0.57, 0.8365], ["O", 0.7678, 0.8655, 0.8906], ["O", 0.3107, 0.4055, 0.7266], ["O", 0.1146, 0.3847, 0.576], ["Er", 0.1828, 0.0678, 0.5248], ["Er", 0.2095, 0.9762, 0.7263], ["O", 0.6892, 0.7109, 0.4675], ["Er", 0.7088, 0.2127, 0.8138], ["Si", 0.3987, 0.6325, 0.6114], ["O", 0.86, 0.0171, 0.5937], ["Er", 0.1834, 0.7344, 0.8285], ["Si", 0.9282, 0.0366, 0.7455], ["O", 0.5318, 0.2885, 0.6008], ["Er", 0.4233, 0.2046, 0.747], ["O", 0.0577, 0.3444, 0.7312], ["Si", 0.3324, 0.921, 0.623], ["Si", 0.5135, 0.9931, 0.5221], ["O", 0.8221, 0.6751, 0.7812], ["Si", 0.4213, 0.864, 0.7698], ["Si", 0.7271, 0.4731, 0.8533], ["O", 0.942, 0.3002, 0.6308], ["O", 0.993, 0.7901, 0.6102], ["O", 0.6781, 0.1473, 0.6539], ["Er", 0.295, 0.7822, 0.5402], ["Er", 0.2102, 0.4643, 0.5157], ["O", 0.9838, 0.8022, 0.8316], ["O", 0.6314, 0.0434, 0.5507], ["O", 0.4857, 0.4924, 0.9203], ["O", 0.6396, 0.3779, 0.6695], ["O", 0.8703, 0.3777, 0.4484], ["O", 0.2352, 0.6765, 0.7085], ["Si", 0.6576, 0.4068, 0.7231], ["Er", 0.3186, 0.3181, 0.61], ["O", 0.2024, 0.5247, 0.956], ["O", 0.9174, 0.2592, 0.5483], ["O", 0.5424, 0.2674, 0.9502], ["Er", 0.4, 0.5815, 0.7048], ["O", 0.3058, 0.5241, 0.6281], ["Er", 0.0862, 0.5435, 0.6201], ["O", 0.591, 0.5341, 0.7345], ["O", 0.4414, 0.2333, 0.6739], ["O", 0.5102, 0.1667, 0.8166], ["O", 0.0362, 0.2913, 0.953], ["O", 0.0603, 0.0501, 0.7699], ["O", 0.1452, 0.3547, 0.8816], ["O", 0.4978, 0.8463, 0.5331], ["O", 0.6413, 0.6279, 0.9823], ["O", 0.3795, 0.8667, 0.448], ["O", 0.4261, 0.6292, 0.5612], ["Si", 0.8706, 0.7241, 0.5921], ["Si", 0.3874, 0.1911, 0.8443], ["Er", 0.6954, 0.5458, 0.625], ["O", 0.3857, 0.067, 0.5247], ["O", 0.4095, 0.294, 0.8827], ["O", 0.6511, 0.5048, 0.5635], ["Si", 0.9266, 0.7805, 0.7845], ["O", 0.0464, 0.704, 0.7628], ["Er", 0.8488, 0.2337, 0.6838], ["O", 0.0767, 0.4359, 0.8067], ["O", 0.8833, 0.8537, 0.4519], ["O", 0.8758, 0.9003, 0.7592], ["O", 0.8874, 0.5797, 0.6086], ["O", 0.3396, 0.344, 0.9821], ["O", 0.2442, 0.9441, 0.5812], ["Er", 0.8919, 0.7259, 0.8897], ["O", 0.732, 0.7596, 0.6113], ["O", 0.4112, 0.9988, 0.7451], ["Si", 0.5688, 0.2493, 0.6488], ["O", 0.3287, 0.7649, 0.62], ["O", 0.0637, 0.5866, 0.8741], ["O", 0.0685, 0.8486, 0.6969], ["O", 0.2824, 0.7843, 0.8814], ["O", 0.3546, 0.3901, 0.4513], ["Er", 0.0264, 0.7194, 0.5049], ["O", 0.2974, 0.2405, 0.8059], ["Si", 0.1937, 0.3289, 0.7071], ["O", 0.2732, 0.8475, 0.7809], ["Si", 0.5274, 0.3579, 0.9081], ["O", 0.146, 0.6284, 0.555], ["O", 0.4649, 0.7466, 0.7396], ["O", 0.1753, 0.3476, 0.6574], ["Si", 0.093, 0.7083, 0.7101], ["O", 0.0419, 0.53, 0.477], ["O", 0.5665, 0.0063, 0.8967], ["Er", 0.5539, 0.3572, 0.5328], ["O", 0.2971, 0.0242, 0.9542], ["O", 0.8567, 0.7286, 0.5407], ["O", 0.7022, 0.2442, 0.4888], ["O", 0.984, 0.6861, 0.9516], ["O", 0.7705, 0.0987, 0.8625], ["O", 0.1961, 0.2424, 0.4835], ["Er", 0.3983, 0.9285, 0.9058], ["O", 0.6082, 0.2888, 0.7483], ["Er", 0.2283, 0.2219, 0.9273], ["Si", 0.0146, 0.271, 0.5862], ["O", 0.2233, 0.1874, 0.726], ["O", 0.4733, 0.9614, 0.6237], ["O", 0.5304, 0.5119, 0.4848], ["O", 0.1045, 0.1474, 0.5879], ["O", 0.8291, 0.4576, 0.9696], ["O", 0.5134, 0.6169, 0.6445], ["O", 0.9472, 0.0597, 0.6935], ["O", 0.1385, 0.1333, 0.9913], ["O", 0.5649, 0.0063, 0.4727], ["Er", 0.9908, 0.4787, 0.9329], ["O", 0.2448, 0.9783, 0.6597], ["O", 0.7967, 0.3996, 0.8142], ["O", 0.6481, 0.3549, 0.876], ["O", 0.8391, 0.1496, 0.7595], ["O", 0.3061, 0.0944, 0.8724], ["O", 0.8067, 0.4104, 0.721], ["Er", 0.6091, 0.6695, 0.5252], ["O", 0.4493, 0.7597, 0.9499], ["O", 0.2523, 0.6768, 0.4786], ["O", 0.8253, 0.5372, 0.8854], ["O", 0.2717, 0.5514, 0.8445], ["O", 0.1417, 0.8773, 0.5097], ["O", 0.9799, 0.0513, 0.4863], ["Er", 0.9452, 0.5023, 0.7577], ["Si", 0.1433, 0.4755, 0.8512], ["Er", 0.8253, 0.1044, 0.5293], ["O", 0.5154, 0.8467, 0.809], ["Er", 0.6709, 0.9669, 0.6128], ["O", 0.8786, 0.8741, 0.9844], ["Si", 0.7139, 0.0037, 0.8974], ["Er", 0.618, 0.6873, 0.7852]]}, "definitions": "The barrier for holes is the channel's valence edge less the insulator's, and that for electrons is the insulator's conduction edge less the channel's. By our own rule, the glass's valence edge passes over one filled level for every 20 anions, which in oxides usually puts it 0.2 to 0.7 eV under the highest, and with nitrogen can put it further. Its conduction edge passes over up to as many empty levels that are spread over fewer than ten atoms.", "run_times": ["r²SCAN and HSE06 on the channel's crystal in our DFT code (8 atoms): 26 s on 16 vCPUs (Intel Xeon).", "melt, quench and vibrations of the glass with PET-MAD, 6 runs (108 atoms): 852 to 1,133 s each on 4 vCPUs (Intel Xeon).", "r²SCAN relaxation of the glass in our DFT code, 6 runs (108 atoms): 168 to 344 s each on 16 vCPUs (AMD EPYC).", "levels of the glass in our DFT code, once with HSE06 and twice with dielectric-dependent PBE0, 6 runs (108 atoms): 267 to 700 s each on 16 vCPUs (AMD EPYC, Intel Xeon).", "melt and quench of the insulator on the channel with PET-MAD, 10 runs (220 atoms): 887 to 1,510 s each on 16 vCPUs (AMD EPYC, Intel Xeon).", "r²SCAN relaxation of the stack in our DFT code, 10 runs (220 atoms): 114 to 367 s each on 16 vCPUs (AMD EPYC, Intel Xeon)."]}